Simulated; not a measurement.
{"film": "amorphous In–Ga–Zn oxide (In:Ga:Zn = 2:3:1)", "defect": "one added Cl", "series": "Added Cl atoms in amorphous In–Ga–Zn oxide (In:Ga:Zn = 2:3:1), from site to site", "method": "Plane-wave PAW DFT in our DFT code, at the one k-point (¼, ¼, ¼) and at the film's own fixed lattice. r²SCAN found the structures, with the middle of a smooth cutoff at 330 eV in the searches and then at 540 eV. HSE06, DD-PBE0 and HISS are single points at those structures, at 510 eV. DD-PBE0 has 1/ε∞ = 0.282 of exact exchange, by the film's calculated ε∞, and HISS is a double range-separated hybrid. An even number of electrons was relaxed without spin, and then tested for a lower magnetic state in r²SCAN, but not in the hybrids. \"HSE06, relaxed\" is no single point, but has each structure converged again in HSE06. At each charge DFT relaxed starting structures about the site. Where a first round of those gave a form of the wanted sort, with an even number of electrons, a learned potential proposed more. The lowest form of that sort was taken, which needn't be the lowest in the cell. Where hops were searched, it then settled, step by step, into any lower minimum that it reaches with its charge kept, either over less than 0.2 eV or, if that minimum is no hop away, by a way no higher than its lowest hop. The film wasn't annealed about it. Only the ion Cl⁻ was searched, between the film's atoms or in the place of an O that it pushes out. The first starts lay within about 3.5 Å of the chosen O, and were followed wherever they relaxed to. A formation energy has the Fermi level at the same method's conduction edge, counts Cl from ½Cl₂ at rest, and has Kumagai and Oba's correction for a charge's images. The edges are from a 2×2×2 mesh through Γ. Electrons that spread over more than a quarter of the atoms are the band's, and give no value. Atoms' charges and spins, lengths and harmonic wavenumbers are r²SCAN's, the last with all but the defect's own atoms held. A free energy adds the ideal gases, those atoms' modes and an O₂'s spin states, less the chosen O's three modes for each O of the film that those atoms include or replace, and no other change in the film's vibrations or edges. To see whether the glass itself had relaxed, each of r²SCAN's forms was undone and relaxed, which can miss a gain. A form one hop away wasn't, and may include one. It's the end of a hop that was recorded, and others may end lower. In, Ga and Zn count as bonded to O, F or N within 2.65, 2.35 and 2.5 Å, and to Cl within 0.35 more. Two anions are bonded within 2.1 Å, or 2.3 with Cl. A metal's count of O leaves out an added O₂. Its bond to O is broken or made if it passes that length by 0.15 Å on both sides. Coordinates are in Å from the middle of the defect's anions, or from the O that has most of a lone hole, as are a form's distances to the chosen site and to other forms. The film's change leaves out any atom that is added or taken out, with its bonds.", "film's_making": "The film is modelled by 8 cubic, periodic and stoichiometric cells of 174 atoms, with no surface and no hydrogen of their own. A learned potential cooled each from a melt, at 10 K/ps from 1,900 to 700 K, at no pressure. r²SCAN relaxed the cells to zero pressure, though a cube keeps a shear stress of about 1 GPa, and aged them: it put a vacancy (neutral, and +2) or a proton at each O, or a hydride beside each metal atom, relaxed, undid that and relaxed again, and kept any form that was over 0.04 eV lower with no O–O or metal–metal bond. A wider search can still find lower ones. A sputtered or ALD film isn't made so, and its structure may differ.", "known_errors": "At 30 sites of ten such defects in three compositions, r²SCAN's search was repeated with up to twice the starts and other random shakes. Of their 55 forms, 51 kept their energy within 0.05 eV. The other four differed by 0.3 to 0.5 eV (20 to 35% of r²SCAN's mean gap), two each way, so a search can miss a lower form. In cells four times as large, relaxed again in r²SCAN at the lower cutoff and with no new search, 55 formation energies moved by 0.13 eV, and 39 levels by 0.12 (root mean squares; both about 9% of that gap). Those of charged added O, of two holes and of two trapped electrons moved by up to 0.5. At the same structures, 16 r²SCAN levels differed in VASP by 0.04 eV, and 47 formation energies by 0.08 (root mean squares; 3 and 6% of that gap).", "lab_check": "No energy or level of this defect in an amorphous film was compared with a measurement, so those and their trends with composition are unchecked. In crystals, the enthalpies of making ZnCl₂, GaCl₃ and InCl₃ from their metals' oxides and Cl₂, with O₂ given off, were compared with measured ones, at 298 K and with r²SCAN's harmonic modes. HSE06's were 0.06 eV off for each Cl (a root mean square; 25% of these small enthalpies), within our bar of 0.2 eV, r²SCAN's 28%, DD-PBE0's 24% and HISS's 9%. HSE06's changes between metals were off by 12% of the measured changes, within our bar of 50%. None has dispersion, which would lower these open crystals, so errors may cancel there. HSE06's gap of amorphous InGaZnO₄ is 21% under measured ones, and DD-PBE0's and HISS's are 8 to 9% over.", "cell": {"atoms": "In24 Ga36 Zn12 O102", "side_Å": 12.92, "film's_density_g/cm³": 5.81}, "site": "cell 8, site 137, an O that was chosen at random, apart from its cell's others", "cell's_gap_eV": {"r²SCAN": 1.4, "HSE06": 2.5, "DD-PBE0": 3.52, "HISS": 3.47, "HSE06, relaxed": 2.58}, "calculated_static_permittivity_in_the_correction": 12.9, "charges": [{"charge": "−1", "starting_structures": "45", "it_is": "a chloride ion", "its_anions": [{"atom": "Cl", "its_metals_(and_how_many_O_each_has)": "In at 2.45 Å (5 O), Ga at 2.68 Å (5 O), In at 2.89 Å (5 O)", "Bader_charge_e": -0.67}], "from_the_chosen_site_Å": 4.2, "film's_change": {"furthest_move": "O by 1.08 Å", "move_over_0.5_Å": "6 O, 1 In and 2 Zn", "bonds_broken": "3 In–O, 1 Ga–O and 3 Zn–O", "bonds_made": "1 In–O, 1 Ga–O and 6 Zn–O"}, "atoms_within_3.5_Å_xyz": "Cl 0.00 0.00 0.00; In -1.72 0.54 -1.66; Ga 1.88 -1.83 -0.56; O -2.10 -1.00 1.70; In 0.50 2.83 -0.36; O 2.07 1.95 0.62; O -0.84 2.35 1.58; Ga -0.98 -2.45 1.34; O 0.65 -2.23 -1.89; O 2.47 -0.41 -1.72; O 0.80 -2.83 0.84; In -1.15 0.60 2.82; O 2.86 -1.00 0.83; O -1.53 2.62 -1.04; O -0.28 0.87 -3.18; O -2.30 -1.63 -1.88; O 0.98 0.21 3.26", "its_own_atoms'_wavenumbers_cm⁻¹": [268, 214, 180], "formation_energy_eV": {"r²SCAN": -0.38, "HSE06": -0.18, "DD-PBE0": -0.65, "HISS": -0.6, "HSE06, relaxed": -0.2}, "of_which_the_images'_correction_in_r²SCAN_eV": 0.13, "to_add_for_a_free_energy_eV": {"against": "1 bar of Cl₂"}}], "notes": ["At charge −1, the film doesn't go back once the defect is undone, but in r²SCAN stays 0.15 eV over where it began."], "note_on_the_runs": "A run of rough relaxations has up to four, with the time of all and the steps of the longest.", "run_times": ["rough r²SCAN relaxations of a search, in our DFT code, 15 runs (174 to 175 atoms): 93 to 1,319 s each on 4 vCPUs (AMD EPYC, Intel Xeon).", "relaxations with a learned potential, and not DFT (175 atoms): 7 s on one shared H100.", "r²SCAN relaxation and single point, in our DFT code, 3 runs (174 to 175 atoms): 242 to 622 s each on 8 vCPUs (AMD EPYC, Intel Xeon).", "single points in HSE06, DD-PBE0, HISS, with the search for lower states, in our DFT code, 2 runs (174 to 175 atoms): 42 s each on one H100.", "HSE06 relaxation and single point, in our DFT code, 2 runs (174 to 175 atoms): 24 s each on one H100.", "r²SCAN force constants by finite differences, in our DFT code, 2 runs (174 to 175 atoms): 469 to 998 s each on 8 vCPUs (Intel Xeon).", "the molecule Cl₂ in each method, with its modes, in our DFT code (2 atoms): 702 s on 8 vCPUs (Intel Xeon).", "single points in r²SCAN, HSE06, DD-PBE0, HISS, with the search for lower states, in our DFT code (174 atoms): 132 s on one H100.", "single points in HSE06, with the search for lower states, in our DFT code (174 atoms): 39 s on one H100."]}